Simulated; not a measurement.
{"formula": "BaPbZn2F8", "space_group": "I-4", "property": "band gap", "method": {"name": "HSE06, without phonons or spin–orbit coupling, but for the values that name the coupling", "program": "dft", "known_error": "In our tests on ten halides of Tl or Pb, HSE06 without spin–orbit coupling missed the measured gap by 0.3 eV on average, either way."}, "notes": ["HSE06's band edges were sought on its k-mesh, at points where the ground state's bands lie at or near their edges, and where its own levels pointed to a narrower gap. So a place that symmetry doesn't fix is usually taken from those bands, and is only rough.", "The change that spin–orbit coupling makes to the gap is from HSE06 made self-consistent with it.", "In our tests on five halides of Tl or Pb, HSE06's gap with the coupling was 0.4 to 1.0 eV narrower than the measured one.", "Coordinates of k are in the reciprocal axes of the conventional cell."], "structure": {"cell": {"a": 5.583, "c": 12.128}, "sites": [["Ba", "2a", 0, 0, 0], ["Pb", "2c", 0, 0.5, 0.25], ["Zn", "2b", 0, 0, 0.5], ["Zn", "2d", 0, 0.5, 0.75], ["F", "8g", 0.1461, 0.2496, 0.4147], ["F", "8g", 0.1639, 0.7463, 0.83]], "relaxed_in": "r²SCAN", "starting_structure": "a calculated one from the Alexandria database"}, "values": {"band_gap_eV": 6.52, "gap_type": "indirect", "valence_top_at": "near k = (0.33, 0, 1)", "conduction_bottom_at": "zone-boundary point k = (0, 0, 1)", "least_direct_gap_eV": 6.55, "least_direct_gap_at": "zone-boundary point k = (0, 0, 1)", "band_gap_with_spin_orbit_eV": 6.16, "least_direct_gap_with_spin_orbit_eV": 6.19}, "ground_state": {"method": "r²SCAN", "program": "dft", "energy_above_hull_meV_per_atom": 46, "band_gap_eV": 5.43, "band_gap_with_spin_orbit_eV": 5.1, "magnetic_order": "none"}, "run_times": {"this_property": ["HSE06 single point with band energies, 2 runs (12 atoms, bands at 2 k-points): 8 s (3×3×3 k-mesh) and 9 s (32 k-points) on 16 vCPUs (AMD EPYC).", "HSE06 single point with band energies (12 atoms, 32 k-points, bands at 1 k-point): 15 s on 16 vCPUs (Intel Xeon).", "HSE06+SOC single point with band energies (12 atoms, 3×3×3 k-mesh, bands at 2 k-points): 2.2 min on 16 vCPUs (Intel Xeon).", "Together these used 43 vCPU-minutes."]}}